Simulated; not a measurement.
{"formula": "Fe3Pd2Pt", "space_group": "Cmmm", "property": "band gap", "method": {"name": "HSE06, without phonons or spin–orbit coupling", "program": "dft", "known_error": "In our tests HSE06 closed several narrow gaps, of up to 0.3 eV, and an optical one of 0.75 eV. A zero can also be false where the real crystal has a lower symmetry."}, "notes": ["The remaining notes are on the crystal's structure and ground state.", "r²SCAN puts the magnetic metals Cr, Fe and Co too low in energy beside many of their compounds, so one that has been made can seem unstable, most of all where that element is among its competing phases.", "r²SCAN can give a metal moments that are too large, or that the real one lacks, and can choose the wrong order."], "values": {"band_gap_eV": 0.0}, "structure": {"cell": {"a": 3.846, "b": 11.532, "c": 3.723}, "sites": [["Fe", "2a", 0, 0, 0], ["Fe", "4i", 0, 0.3342, 0], ["Pd", "4j", 0, 0.1678, 0.5], ["Pt", "2c", 0.5, 0, 0.5]], "relaxed_in": "r²SCAN", "starting_structure": "a calculated one from the Alexandria database"}, "ground_state": {"method": "r²SCAN", "program": "dft", "energy_above_hull_meV_per_atom": 9, "band_gap_eV": 0.0, "band_gap_with_spin_orbit_eV": 0.0, "magnetic_order": "ferromagnetic"}, "notes_on_the_results": {"notes": ["Neither spin has a gap at the Fermi level in HSE06."]}, "run_times": {"this_property": ["HSE06 single point with band energies (6 atoms, 192 k-points, bands at 12 k-points, spin-polarised): 43 s on 16 vCPUs (AMD EPYC).", "HSE06 single point (6 atoms, 192 k-points, spin-polarised): 32 s on 16 vCPUs (AMD EPYC).", "Together these used 20 vCPU-minutes."]}}